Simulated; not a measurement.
{"formula": "LiTl2AsF6", "space_group": "Fm-3m", "property": "refractive index and optical absorption", "method": {"name": "r²SCAN by independent particles, moved to HSE06's gap, without excitons, local fields, phonons or spin–orbit coupling", "program": "dft", "known_error": "In our tests on 54 crystals with direct gaps over 1.2 eV, it missed the refractive index measured below the gap by 3% on average, while Abbe numbers were about a quarter too high, and absorption near the edge was often only half the measured."}, "notes": ["If p, d or f levels of Tl form a band edge, spin–orbit coupling mixes them, which can brighten a weak or forbidden transition, though not one that parity forbids.", "The onsets share the error of HSE06's gap. In our tests on ten halides of Tl or Pb, HSE06 without spin–orbit coupling missed the measured gap by 0.3 eV on average, either way.", "In our tests on five halides of Tl or Pb, HSE06's gap with the coupling was 0.4 to 1.0 eV narrower than the measured one.", "The remaining notes are on the crystal's structure and ground state.", "Without spin–orbit coupling, the gap in r²SCAN of a halide of Tl or Pb is typically about 10% too narrow.", "With spin–orbit coupling a gap in r²SCAN is usually too narrow, so it needn't be nearer the real one than the gap without."], "caution": "Some of these results are doubtful; see the notes after them.", "values": {"refractive_index_at_long_wavelengths": 1.86, "electronic_permittivity": 3.47, "refractive_index_at_589_nm": 1.9, "abbe_number": 31, "onset_of_direct_absorption_at_1_per_μm_eV": 5.31, "onset_above_band_gap_eV": 0.02, "onset_of_direct_absorption_at_10_per_μm_eV": 5.39, "direct_absorption_at_589_nm_per_μm": 0, "efficiency_of_an_ideal_solar_cell_0.5_μm_thick_by_direct_absorption_percent": 0.0}, "structure": {"cell": {"a": 8.381}, "sites": [["Li", "4a", 0, 0, 0], ["Tl", "8c", 0.25, 0.25, 0.25], ["As", "4b", 0.5, 0.5, 0.5], ["F", "24e", 0.2528, 0, 0]], "relaxed_in": "r²SCAN", "starting_structure": "a calculated one from the Alexandria database"}, "ground_state": {"method": "r²SCAN", "program": "dft", "energy_above_hull_meV_per_atom": 89, "magnetic_order": "none"}, "notes_on_the_results": {"notes": ["Every transition is moved up by 0.88 eV, which makes the least direct gap 5.31 eV, as in HSE06. That is also its band gap, to within 0.02 eV.", "The transition across r²SCAN's least direct gap, at W, is weak: its Kane energy 2|p|²/m is 0.55 eV, as a mean over polarisations. The first transition at that point whose mean Kane energy is 1 eV or more lies 0.68 eV higher. But absorption is strong just above that gap, so the transition across the least direct gap doesn't describe the edge.", "Up to 12 eV, the mean ε₂, smoothed by 0.1 eV, has peaks of 5.8 at 6.7 eV, 9.4 at 9.4 eV and 2.9 at 11.6 eV.", "Spin–orbit coupling, which is left out, narrows the least direct gap by 0.19 eV, and may move the onsets by as much."]}, "run_times": {"this_property": ["HSE06 single point (10 atoms, 4×4×4 k-mesh): 11 s on 16 vCPUs (Intel Xeon).", "r²SCAN single point with independent-particle optics (10 atoms, 5×5×5 k-mesh, 75 bands, k·p interpolation between the k-points): 24 s on 4 vCPUs (Intel Xeon).", "r²SCAN single point with independent-particle optics (10 atoms, 5×5×5 k-mesh, 1 k-point for the optics, 19 empty bands): 7 s on 4 vCPUs (Intel Xeon).", "Together these used 5.0 vCPU-minutes."]}}